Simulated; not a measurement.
{"formula": "Ba2Zn7Ga", "space_group": "P-4m2", "property": "relaxed structure and formation energy", "method": {"name": "r²SCAN", "program": "dft", "known_error": "On alloys and other crystals with few anions or none in our tests, it missed measured formation enthalpies by 0.05 eV per atom and volumes by 1.5% on average. Its competing phases and elements may have used any of our builds. Put on one zero, their energies agreed within 0.13 meV per atom in nine of ten, but about one magnetic run in fifty ended in another state."}, "notes": ["A learned potential took the relaxation's first steps, and DFT finished it. No distortion of lower symmetry was looked for, except any that an order of spins or orbitals brings, so the crystal may be unstable against one.", "The hull is built from a list of measured and predicted phases of these elements, in the same method. Most of those were relaxed by a learned potential and then loosely by DFT, which in a few left the potential's cell as it was.", "The states at the Fermi level are averaged over about 0.1 eV.", "A label such as Zn1 counts that element's sites, in the structure's order.", "The formation energy is relative to bcc Ba, hcp Zn and α-Ga.", "Our list of phases has no other structure of this formula, so none was compared."], "values": {"formation_energy_eV_per_atom": -0.234, "energy_above_hull_meV_per_atom": 73, "cohesive_energy_eV_per_atom": 1.96, "band_gap_eV": 0.0, "states_at_fermi_level_per_eV_per_atom": 0.66, "unenhanced_sommerfeld_coefficient_mJ_per_K2_per_mol_of_atoms": 1.56, "density_g_per_cm3": 6.06, "volume_Å3_per_atom": 21.98, "magnetic_order": "none", "dimensions_of_bonding": 3, "is_polar": false, "nearest_neighbours_Å": {"Zn–Zn": 2.59, "Zn–Ga": 2.61, "Ba–Zn": 3.46}, "neighbours": {"Ba": "14 Zn (4 at 3.46, 4 at 3.49 and 6 at 3.53 Å) and 2 Ga at 3.53 Å", "Zn1 and Zn2": "8 Zn (4 at 2.59 and 4 at 3.18 Å) and 4 Ba at 3.53 Å", "Zn3": "4 Zn at 2.61 Å, 4 Ga at 3.18 Å and 4 Ba at 3.53 Å", "Zn4": "3 Zn (2 at 2.61 and 1 at 2.82 Å), 2 Ga at 2.61 Å and 4 Ba at 3.46 Å", "Zn5": "5 Zn (4 at 2.59 and 1 at 2.82 Å) and 4 Ba at 3.49 Å", "Ga": "8 Zn (4 at 2.61 and 4 at 3.18 Å) and 4 Ba at 3.53 Å"}, "lowest_mixture_of_other_formulas": [{"formula": "BaZn5", "space_group": "Cmcm", "share_of_atoms": 0.84, "formation_energy_eV_per_atom": -0.26, "structure_is_from": "the Materials Project"}, {"formula": "BaGa2", "space_group": "P6/mmm", "share_of_atoms": 0.105, "formation_energy_eV_per_atom": -0.577, "structure_is_from": "the Materials Project"}, {"formula": "Ba5Ga6", "space_group": "P6_3/mcm", "share_of_atoms": 0.055, "formation_energy_eV_per_atom": -0.515, "structure_is_from": "the Materials Project"}], "energy_above_that_mixture_meV_per_atom": 73}, "structure": {"cell": {"a": 4.494, "c": 10.885}, "sites": [["Ba", "2g", 0, 0.5, 0.2503], ["Zn", "1a", 0, 0, 0], ["Zn", "1b", 0.5, 0.5, 0], ["Zn", "1c", 0.5, 0.5, 0.5], ["Zn", "2g", 0, 0.5, 0.6227], ["Zn", "2g", 0, 0.5, 0.8816], ["Ga", "1d", 0, 0, 0.5]], "relaxed_in": "r²SCAN", "before_relaxation": {"source": "a calculated one from the Alexandria database", "space_group": "P-4m2", "cell": {"a": 4.55, "c": 10.954}, "sites": [["Ba", "2g", 0, 0.5, 0.249], ["Zn", "1a", 0, 0, 0], ["Zn", "1b", 0.5, 0.5, 0], ["Zn", "1c", 0.5, 0.5, 0.5], ["Zn", "2g", 0, 0.5, 0.6257], ["Zn", "2g", 0, 0.5, 0.8775], ["Ga", "1d", 0, 0, 0.5]]}}, "notes_on_the_results": {"notes": ["No lower state came from starting with parallel spins. The first, coarse run had moments, which died in the relaxation."]}, "run_times": {"relaxation_and_ground_state": ["The learned potential PET-MAD, first guess at the structure, which DFT may not use (10 atoms): 13 s on 4 vCPUs (Intel Xeon).", "r²SCAN single point, 5 runs (10 atoms): from 12 s (144 k-points, light settings) to 39 s (144 k-points, spin-polarised, light settings) on 4 vCPUs (AMD EPYC), summing to 2.0 min.", "r²SCAN relaxation, 2 runs (10 atoms): 15 s (384 k-points, 5 steps) and 40 s (192 k-points, spin-polarised, 9 steps) on 16 vCPUs (AMD EPYC).", "r²SCAN single point with band energies (10 atoms, 196 k-points, bands at 121 k-points): 18 s on 16 vCPUs (AMD EPYC).", "Together these used 28 vCPU-minutes."]}}